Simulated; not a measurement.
{"formula": "K3(SeO4)F", "space_group": "I4/mcm", "property": "point defect", "of": {"defect": "F vacancy"}, "method": {"name": "HSE06 supercell at one k-point, with the atoms held where r²SCAN left them after a search in PBEsol, and corrected for its size", "program": "VASP 6.6.1, with our DFT code for the band gap and the permittivities, and pydefect 0.10.1 for the correction", "known_error": "Seven anion vacancies' levels were 0.5 eV from measured ones on average."}, "notes": ["Charges from +1 to −1 were calculated, in a supercell of 72 atoms whose images lie 10.3 Å apart. There, at one mean-value k-point, away from Γ, VASP relaxed five defect structures with PBEsol, and then, with r²SCAN, the best at each charge that the defect held. A relaxation stops, often at its first step in the second functional, once it is predicted to gain under 4 meV more in the first or 8 meV in the second, and that gain is counted. One that runs out of steps may have up to 50 meV left. The size correction (after Kumagai and Oba) uses a static permittivity of 6.5 to 8.8 by axis.", "The remaining notes are on the crystal's structure and ground state.", "The gap in r²SCAN is typically 20 to 30% too narrow, by our tests."], "caution": "Some of these results are doubtful; see the notes after them.", "structure": {"cell": {"a": 7.282, "c": 11.429}, "sites": [["K", "4a", 0, 0, 0.25], ["K", "8h", 0.1875, 0.6875, 0], ["Se", "4b", 0, 0.5, 0.25], ["O", "16l", 0.1286, 0.6286, 0.3356], ["F", "4c", 0, 0, 0]], "relaxed_in": "r²SCAN", "starting_structure": "a calculated one from the Materials Project"}, "values": {"host_band_gap_eV": 6.21, "stable_charges": [1, 0], "further_charges_may_be_stable": true, "transition_levels": [{"charges": "+1/0", "above_valence_band_eV": null, "below_conduction_band_eV": null}]}, "ground_state": {"method": "r²SCAN", "program": "our DFT code", "energy_above_hull_meV_per_atom": 0, "magnetic_order": "none"}, "notes_on_the_results": {"notes": ["VASP then ran HSE06 on two of the defect's structures and on the perfect cell, with the atoms held. Those are the states that were stable in r²SCAN or might become so, and the hybrid hasn't tested any other charge. The valence-band top is the perfect cell's highest level, moved by r²SCAN's step from its k-point to the true top, and the gap of 6.2 eV is HSE06's by our DFT code.", "As the Fermi level rises through the gap, the defect's charge goes from +1 to 0. (+1/0) isn't settled: at a charge of 0, the study in r²SCAN, with self-interaction taken out, traps its electron, and the hybrid binds it less than that study does, and by under 0.6 eV if at all, on a structure from that study. It isn't known whether the defect can turn negative.", "Counting from the valence-band top, the study from r²SCAN's energies, in the same gap, has (+1/0) at 4.34 eV. That study's energy at a charge of 0 isn't plain r²SCAN's, whose self-interaction tends to spread a carrier. The trapped electron's energy is taken from its orbital, as calculated in the same structure without that carrier. Not all of that study's levels are settled.", "At a charge of +1, its 6 nearest K (at first 2.65 to 2.86 Å away) move about 0.2 Å outwards.", "With self-interaction taken out, the study in r²SCAN traps an electron 1.87 eV from the conduction-band bottom, at a charge of 0. Methods can differ by half an eV or more on such a carrier, even on one structure.", "These further numbers aren't settled. A state at a charge of 0 isn't counted, since a carrier is bound less than in r²SCAN with its self-interaction taken out. If it is counted, then by HSE06's own states, at +1 and 0, (+1/0) lies 0.56 eV below the conduction-band bottom.", "No starting structure put a second electron into the first one's distortion, so a state with two may lie lower than any here, which would deepen its level or add one.", "HSE06 often makes so wide a gap too narrow, by a few tenths of an eV or, in the widest, by over 2 eV, so levels may lie further from one edge or both than is given, and one just inside the true gap may be missed."]}, "run_times": {"this_property": ["Our DFT code, r²SCAN single point (18 atoms, 32 k-points): 11 s on 4 vCPUs (Intel Xeon).", "Our DFT code, HSE06 single point (18 atoms, 16 k-points): 21 s on 16 vCPUs (Intel Xeon).", "Our DFT code, r²SCAN single point with band energies (18 atoms, 75 k-points, bands at 4 k-points): 14 s on 4 vCPUs (Intel Xeon).", "Our DFT code, r²SCAN DFPT Γ-point phonons, permittivity and Born charges with their ground state (18 atoms, 32 k-points, further k-points of its own for the field's response): 17 s on 16 vCPUs (AMD EPYC).", "pydefect, finite-size charge corrections, 11 runs: 2 to 4 s each on 4 vCPUs, summing to 29 s.", "Its runs, timed or not, include those on the perfect crystal, and the semilocal search for the defect's structures."]}}